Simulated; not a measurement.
{"subject": "A step of wet etching: the Si–O bond of Si(OSiH₃)(OH)F–OSiH₃, attacked in water by HF with HCl, with 3 further water molecules", "context": "The cluster is a free molecule that stands for one site of SiO₂, with no lattice to hold it. The etchant is met in HF–HCl cleans. Clusters and etchants are crossed systematically, so this needn't be a workable etch, and one step's rate isn't a film's etch rate.", "cluster_smiles": "O[Si:1](F)(O[SiH3])[O:2][SiH3]", "etchant_smiles": "[FH:3].Cl", "numbered_atoms": "1 is the centre, 2 leaves it, and 3 or an atom like it attacks. Protons on N, O, S and halogens are free to move, so the names are of the starting forms.", "total_charge": 0, "method": {"search": "A learned potential (OrbMol-v2), with a correction for the solvent that we fitted to DFT, searched at random for the complexes, intermediates and saddles, with protons passing directly or by way of the other molecules. It kept only paths on which the named etchant breaks the named bond, though a water may bind the centre too, and which leave the cluster's other bonds whole. So an attack by another of the molecules, on another bond or on a capping group may be faster. Most of that search ran on a quicker network that we taught to copy the potential, which then refined the lowest. All structures are closed shells, so no path by way of radicals, or of the solid's own electrons and holes, was searched.", "structures_and_vibrations": "B3LYP-D4 in PySCF, in a C-PCM continuum of water with SMD's radii (but at least 2 Å for metals), then converged the lowest candidates, followed each saddle downhill to both its ends by relaxations in short steps, and gave the vibrations, by differences of its forces. Its basis is def2-SVP on H to F, and def2-TZVP on heavier atoms without the main groups' f functions, with diffuse functions on N, chalcogens and halogens. Every structure, vibration and energy here is from DFT or beyond. ", "energies": "Final energies are single points by PySCF, in the def2-TZVPD basis with density fitting, in SMD's continuum of water at 25 °C, with SMD18's radii for Br and I and at least 2 Å for each metal. Elements past Kr have def2's scalar-relativistic core potentials, and there is no other relativity, no spin–orbit coupling and no counterpoise correction. The second continuum is C-PCM, with 1.2 times the van der Waals radii (1.32 Å for H, and at least 2.4 Å for metals) and no surface tensions. The values in a vacuum are on the same structures. There most ions with two or more negative charges don't bind their last electrons, which only the basis holds in. CCSD(T) is a composite estimate of its basis limit in a vacuum, with ωB97M-V's solvation energy added: Hartree–Fock in quadruple zeta, MP2's correlation extrapolated from triple and quadruple zeta (both by PySCF), and Psi4's DLPNO-CCSD(T) less its local MP2 in triple zeta, with its normal cut-offs, but for a tight one on pairs and looser ones on triples. The bases are jun-cc-pV(n+d)Z for H, B to F and Al to Cl, cc-pwCVnZ for the d block, and aug-cc-pwCVnZ less its highest diffuse shell for the heavier p block, with core potentials from Cu on. The d block's outer cores and the heavier p block's d shells are correlated, and other cores are frozen. On 14 small reactions of ours, the local approximation was 0.014 eV (0.6% of their mean size) from canonical CCSD(T) on average, and at most 0.04 eV (3%), and bound every complex a little too weakly.", "charges_and_bond_orders": "Charges, Wiberg's bond orders (both in intrinsic atomic orbitals) and frontier levels are ωB97M-V's in SMD. Atoms are numbered by their lines in that point's own structure, and angles are in degrees.", "free_energies": "A free energy adds to each method's energy the zero-point and thermal terms of a rigid rotor and harmonic oscillator, with Grimme's free-rotor entropy for soft modes, at 1 mol/L. Each state is the lowest arrangement that was found for it, with no symmetry number or entropy of conformers, so values are for one bond. Changes of conformer and of hydrogen bonds, the moves of protons away from an intermediate's centre or within the reactants' and products' complexes, and a metal's uptake of water are all taken to be fast.", "barriers_and_rates": "The barrier is the largest rise in free energy along the path, from the separate reactants, their complex, or any intermediate that is reached before that rise's top. B3LYP-D4, with estimated thermal terms, judges which minima off the path are so reached. But where such a minimum seemed deep enough to raise the barrier, and its way in lay within about 30 kJ/mol of that top, ωB97M-V at 25 °C settles it for all methods. Every method's barrier is along the path that is lowest by ωB97M-V, which needn't be its own lowest. Rates are Eyring's, with no tunnelling or recrossing. The continuum is that of pure water at 25 °C at every temperature, which is a rough stand-in for a hot or concentrated bath, and its own entropy is counted in the energy. Bringing molecules together costs a gas's entropy here, so a barrier from the separate reactants probably grows too fast with temperature, by roughly 15 kJ/mol in 100 K, and these rates give no reliable activation energy."}, "known_errors": "These calculations missed their check against measurements, in every method. On 31 measured rates of molecules in water, ωB97M-V's barriers are 13 kJ/mol (17%) off on average, which is over a hundredfold in rate. It orders 49 of 53 clearly different pairs of molecules' rates rightly, but its differences are about as far off as the measured ones are large. Against 19 etch rates of Si, Ge and their compounds, each taken as one site's barrier, it's 27 kJ/mol (30%) off, and orders only 16 of 21 clear pairs rightly, so it doesn't predict selectivities. Its 22 activation energies are 30 kJ/mol (51%) too low on average. No molecule tested an oxidation, fluoride's attack on Si, or any bond of Si or Ge but Si–O, and nothing tested HfO₂, ZrO₂, a low-k film or any III–V compound but AlN. For Si–O bonds, ωB97M-V's barriers are 13 kJ/mol (19%) too high on average for four methylsiloxanes with H₃O⁺ and OH⁻, but 30 (30%) too low against six etch rates of silica. In our own tests, three new searches in place of the one, with an earlier and less thorough way of following them up, moved 102 barriers by 4 kJ/mol (6%) on average, 13 of them by over 10, and by at most 26. Converging and vibrating the structures again in a triple-zeta basis on every atom moved 21 smaller cases' barriers by 1.2 kJ/mol (1.4%) on average, and by at most 4. The forces leave out the grid's response. Adding it, on a finer grid, moved 34 structures' free energies by 0.3 kJ/mol on average (0.4% of a typical barrier), and by at most 3.", "separate_reactants": {"about": "The zero of every level is the cluster alone at 1 mol/L, and the etchant together with its waters at 1 mol/L, each in the continuum. That leaves out the coming together of Cl⁻, H₃O⁺ and HF from a dilute bath, whose free energy is +45 kJ/mol by ωB97M-V at 1 mol/L, from three waters round each.", "cluster": {"centre": "Si2", "centre's_charge": 2.02, "centre's_neighbours": [{"atoms": "Si2–O6", "group": "O(Si), which leaves", "length_ang": 1.603, "bond_order": 0.75, "charge": -1.02, "hydrogen_bonds_accepted": 0}, {"atoms": "Si2–O1", "group": "OH", "length_ang": 1.622, "bond_order": 0.77, "charge": -0.91, "hydrogen_bonds_accepted": 0, "angle_from_the_leaving_atom": 109}, {"atoms": "Si2–F3", "group": "F", "length_ang": 1.608, "bond_order": 0.62, "charge": -0.58, "hydrogen_bonds_accepted": 0, "angle_from_the_leaving_atom": 107}, {"atoms": "Si2–O4", "group": "O(Si)", "length_ang": 1.606, "bond_order": 0.75, "charge": -1.02, "hydrogen_bonds_accepted": 0, "angle_from_the_leaving_atom": 113}], "highest_filled_eV": -11.228, "lowest_empty_eV": 0.647}, "etchant_with_its_waters": {"molecules": "Cl⁻ + HF + H₃O⁺ + 2 H₂O", "highest_filled_eV": -9.801, "imaginary_modes_counted_as_real_per_cm": ["38i"]}}, "mechanism": "associative: the centre takes a new group, and the bond breaks afterwards", "lowest_path_found": [{"point": "the reactants' complex", "molecules": "Si₃H₇O₃F + HF + Cl⁻ + H₃O⁺ + 2 H₂O", "free_energy_at_25_C_kJ_per_mol": {"ωB97M-V": 19.1, "PBE0-D3(BJ)": 17.1, "r²SCAN-D4": 16.6, "LC-ωPBE-D3(BJ)": 20.3, "ωB97M-V in C-PCM": 25.4}, "energy_without_thermal_terms_by_ωB97M-V_kJ_per_mol": -51.5, "centre": "Si2", "centre's_charge": 2.01, "centre's_neighbours": [{"atoms": "Si2–O6", "group": "O(Si), which leaves", "length_ang": 1.598, "bond_order": 0.76, "charge": -1.02, "hydrogen_bonds_accepted": 0}, {"atoms": "Si2–O1", "group": "OH", "length_ang": 1.631, "bond_order": 0.74, "charge": -0.88, "hydrogen_bonds_accepted": 1, "angle_from_the_leaving_atom": 112}, {"atoms": "Si2–F3", "group": "F", "length_ang": 1.605, "bond_order": 0.63, "charge": -0.58, "hydrogen_bonds_accepted": 0, "angle_from_the_leaving_atom": 109}, {"atoms": "Si2–O4", "group": "O(Si)", "length_ang": 1.605, "bond_order": 0.76, "charge": -1.02, "hydrogen_bonds_accepted": 0, "angle_from_the_leaving_atom": 112}]}, {"point": "saddle 1", "what": "Between the two ends of its descents, Si2–F8 forms and H26 moves from F8 to O12.", "unstable_mode_per_cm": "198i", "that_mode_mostly_changes": ["Si2–F8", "F8–H26", "O12–H26"], "free_energy_at_25_C_kJ_per_mol": {"ωB97M-V": 46.9, "PBE0-D3(BJ)": 56.2, "r²SCAN-D4": 48.4, "LC-ωPBE-D3(BJ)": 56.4, "ωB97M-V in C-PCM": 59.0}, "energy_without_thermal_terms_by_ωB97M-V_kJ_per_mol": -30.7, "centre": "Si2", "centre's_charge": 1.99, "centre's_neighbours": [{"atoms": "Si2–O6", "group": "O(Si), which leaves", "length_ang": 1.617, "bond_order": 0.75, "charge": -1.01, "hydrogen_bonds_accepted": 0}, {"atoms": "Si2–O1", "group": "OH", "length_ang": 1.657, "bond_order": 0.69, "charge": -0.85, "hydrogen_bonds_accepted": 1, "angle_from_the_leaving_atom": 116}, {"atoms": "Si2–F3", "group": "F", "length_ang": 1.633, "bond_order": 0.58, "charge": -0.61, "hydrogen_bonds_accepted": 0, "angle_from_the_leaving_atom": 100}, {"atoms": "Si2–O4", "group": "O(Si)", "length_ang": 1.617, "bond_order": 0.75, "charge": -1.01, "hydrogen_bonds_accepted": 0, "angle_from_the_leaving_atom": 118}, {"atoms": "Si2–F8", "group": "F", "length_ang": 2.289, "bond_order": 0.15, "charge": -0.6, "hydrogen_bonds_accepted": 1, "angle_from_the_leaving_atom": 80}], "other_changing_bonds": [{"atoms": "F8–H26", "length_ang": 1.234, "bond_order": 0.32}, {"atoms": "O12–H26", "length_ang": 1.122, "bond_order": 0.51}]}, {"point": "intermediate 1", "what": "an adduct", "molecules": "Si₃H₇O₃F₂⁻ + Cl⁻ + 2 H₃O⁺ + H₂O", "free_energy_at_25_C_kJ_per_mol": {"ωB97M-V": 38.2, "PBE0-D3(BJ)": 45.6, "r²SCAN-D4": 36.5, "LC-ωPBE-D3(BJ)": 47.1, "ωB97M-V in C-PCM": 53.2}, "energy_without_thermal_terms_by_ωB97M-V_kJ_per_mol": -50.9, "centre": "Si2", "centre's_charge": 1.95, "centre's_neighbours": [{"atoms": "Si2–O6", "group": "O(Si), which leaves", "length_ang": 1.654, "bond_order": 0.7, "charge": -1.02, "hydrogen_bonds_accepted": 0}, {"atoms": "Si2–O1", "group": "OH", "length_ang": 1.691, "bond_order": 0.66, "charge": -0.84, "hydrogen_bonds_accepted": 1, "angle_from_the_leaving_atom": 123}, {"atoms": "Si2–F3", "group": "F", "length_ang": 1.708, "bond_order": 0.49, "charge": -0.63, "hydrogen_bonds_accepted": 0, "angle_from_the_leaving_atom": 91}, {"atoms": "Si2–O4", "group": "O(Si)", "length_ang": 1.69, "bond_order": 0.63, "charge": -0.99, "hydrogen_bonds_accepted": 1, "angle_from_the_leaving_atom": 119}, {"atoms": "Si2–F8", "group": "F", "length_ang": 1.724, "bond_order": 0.47, "charge": -0.61, "hydrogen_bonds_accepted": 1, "angle_from_the_leaving_atom": 91}]}, {"point": "saddle 2", "what": "Between the two ends of its descents, H26 moves from O12 to O6.", "unstable_mode_per_cm": "467i", "that_mode_mostly_changes": ["O6–H26", "O12–H26"], "free_energy_at_25_C_kJ_per_mol": {"ωB97M-V": 37.9, "PBE0-D3(BJ)": 41.6, "r²SCAN-D4": 34.8, "LC-ωPBE-D3(BJ)": 40.4, "ωB97M-V in C-PCM": 44.4}, "energy_without_thermal_terms_by_ωB97M-V_kJ_per_mol": -37.8, "note": "By ωB97M-V, with the thermal terms, it lies under a neighbouring minimum, and so is no barrier from that side.", "centre": "Si2", "centre's_charge": 1.97, "centre's_neighbours": [{"atoms": "Si2–O6", "group": "O(Si), which leaves", "length_ang": 1.812, "bond_order": 0.47, "charge": -0.91, "hydrogen_bonds_accepted": 1}, {"atoms": "Si2–O1", "group": "OH", "length_ang": 1.675, "bond_order": 0.68, "charge": -0.85, "hydrogen_bonds_accepted": 1, "angle_from_the_leaving_atom": 87}, {"atoms": "Si2–F3", "group": "F", "length_ang": 1.694, "bond_order": 0.53, "charge": -0.62, "hydrogen_bonds_accepted": 0, "angle_from_the_leaving_atom": 179}, {"atoms": "Si2–O4", "group": "O(Si)", "length_ang": 1.665, "bond_order": 0.66, "charge": -1.01, "hydrogen_bonds_accepted": 1, "angle_from_the_leaving_atom": 89}, {"atoms": "Si2–F8", "group": "F", "length_ang": 1.632, "bond_order": 0.61, "charge": -0.59, "hydrogen_bonds_accepted": 0, "angle_from_the_leaving_atom": 89}], "other_changing_bonds": [{"atoms": "O6–H26", "length_ang": 1.213, "bond_order": 0.4}, {"atoms": "O12–H26", "length_ang": 1.203, "bond_order": 0.42}]}, {"point": "intermediate 2", "what": "an adduct", "molecules": "Si₃H₈O₃F₂ + Cl⁻ + H₃O⁺ + 2 H₂O", "free_energy_at_25_C_kJ_per_mol": {"ωB97M-V": 32.8, "PBE0-D3(BJ)": 38.6, "r²SCAN-D4": 36.3, "LC-ωPBE-D3(BJ)": 35.7, "ωB97M-V in C-PCM": 36.1}, "energy_without_thermal_terms_by_ωB97M-V_kJ_per_mol": -44.1, "centre": "Si2", "centre's_charge": 1.99, "centre's_neighbours": [{"atoms": "Si2–O6", "group": "OH(Si), which leaves", "length_ang": 1.867, "bond_order": 0.41, "charge": -0.85, "hydrogen_bonds_accepted": 0}, {"atoms": "Si2–O1", "group": "OH", "length_ang": 1.669, "bond_order": 0.68, "charge": -0.85, "hydrogen_bonds_accepted": 1, "angle_from_the_leaving_atom": 86}, {"atoms": "Si2–F3", "group": "F", "length_ang": 1.68, "bond_order": 0.54, "charge": -0.62, "hydrogen_bonds_accepted": 0, "angle_from_the_leaving_atom": 180}, {"atoms": "Si2–O4", "group": "O(Si)", "length_ang": 1.641, "bond_order": 0.69, "charge": -1.01, "hydrogen_bonds_accepted": 0, "angle_from_the_leaving_atom": 86}, {"atoms": "Si2–F8", "group": "F", "length_ang": 1.624, "bond_order": 0.61, "charge": -0.59, "hydrogen_bonds_accepted": 0, "angle_from_the_leaving_atom": 88}]}, {"point": "saddle 3", "what": "Between the two ends of its descents, Si2–O6 breaks.", "unstable_mode_per_cm": "135i", "that_mode_mostly_changes": ["Si2–O6"], "free_energy_at_25_C_kJ_per_mol": {"ωB97M-V": 36.9, "PBE0-D3(BJ)": 45.1, "r²SCAN-D4": 39.5, "LC-ωPBE-D3(BJ)": 46.2, "ωB97M-V in C-PCM": 38.3}, "energy_without_thermal_terms_by_ωB97M-V_kJ_per_mol": -40.5, "centre": "Si2", "centre's_charge": 2.0, "centre's_neighbours": [{"atoms": "Si2–O6", "group": "OH(Si), which leaves", "length_ang": 2.234, "bond_order": 0.23, "charge": -0.85, "hydrogen_bonds_accepted": 0}, {"atoms": "Si2–O1", "group": "OH", "length_ang": 1.624, "bond_order": 0.78, "charge": -0.88, "hydrogen_bonds_accepted": 1, "angle_from_the_leaving_atom": 85}, {"atoms": "Si2–F3", "group": "F", "length_ang": 1.608, "bond_order": 0.63, "charge": -0.57, "hydrogen_bonds_accepted": 0, "angle_from_the_leaving_atom": 80}, {"atoms": "Si2–O4", "group": "O(Si)", "length_ang": 1.632, "bond_order": 0.71, "charge": -1.01, "hydrogen_bonds_accepted": 1, "angle_from_the_leaving_atom": 83}, {"atoms": "Si2–F8", "group": "F", "length_ang": 1.64, "bond_order": 0.58, "charge": -0.6, "hydrogen_bonds_accepted": 0, "angle_from_the_leaving_atom": 176}]}, {"point": "the products' complex", "molecules": "Si₂H₄O₂F₂ + SiH₄O + Cl⁻ + H₃O⁺ + 2 H₂O", "free_energy_at_25_C_kJ_per_mol": {"ωB97M-V": 10.9, "PBE0-D3(BJ)": 13.8, "r²SCAN-D4": 12.2, "LC-ωPBE-D3(BJ)": 17.3, "ωB97M-V in C-PCM": 12.2}, "energy_without_thermal_terms_by_ωB97M-V_kJ_per_mol": -61.3, "centre": "Si2", "centre's_charge": 2.06, "centre's_neighbours": [{"atoms": "Si2–O6", "group": "OH(Si), which leaves", "length_ang": 3.451, "bond_order": 0, "charge": -0.86, "hydrogen_bonds_accepted": 1}, {"atoms": "Si2–O1", "group": "OH", "length_ang": 1.612, "bond_order": 0.78, "charge": -0.9, "hydrogen_bonds_accepted": 1}, {"atoms": "Si2–F3", "group": "F", "length_ang": 1.597, "bond_order": 0.64, "charge": -0.57, "hydrogen_bonds_accepted": 0}, {"atoms": "Si2–O4", "group": "O(Si)", "length_ang": 1.587, "bond_order": 0.78, "charge": -1.02, "hydrogen_bonds_accepted": 0}, {"atoms": "Si2–F8", "group": "F", "length_ang": 1.597, "bond_order": 0.64, "charge": -0.57, "hydrogen_bonds_accepted": 0}]}], "barrier": {"at_25_C_kJ_per_mol": {"ωB97M-V": 46.9, "PBE0-D3(BJ)": 56.2, "r²SCAN-D4": 48.4, "LC-ωPBE-D3(BJ)": 56.4, "ωB97M-V in C-PCM": 59.0}, "range_over_the_methods_kJ_per_mol": 12.1, "that_range_as_percent_of_ωB97M-V's_barrier": 26, "by_ωB97M-V_it_runs": "from the separate reactants to saddle 1", "its_parts_by_ωB97M-V_kJ_per_mol": {"energy_in_a_vacuum": -12.5, "the_continuum": -18.3, "zero_point_energy": 17.6, "thermal_enthalpy": -2.7, "minus_T_times_entropy": 62.8}, "the_same_rise_by_the_structures'_B3LYP-D4_kJ_per_mol": 56.8}, "rates": [{"celsius": 25, "barrier_by_ωB97M-V_kJ_per_mol": 46.9, "log10_of_the_rate_per_second_with_1_mol_per_L_of_etchant_with_its_parts_together": {"ωB97M-V": 4.6, "PBE0-D3(BJ)": 2.9, "r²SCAN-D4": 4.3, "LC-ωPBE-D3(BJ)": 2.9, "ωB97M-V in C-PCM": 2.5}}, {"celsius": 80, "barrier_by_ωB97M-V_kJ_per_mol": 58.0, "log10_of_the_rate_per_second_with_1_mol_per_L_of_etchant_with_its_parts_together": {"ωB97M-V": 4.3, "PBE0-D3(BJ)": 2.9, "r²SCAN-D4": 4.1, "LC-ωPBE-D3(BJ)": 2.9, "ωB97M-V in C-PCM": 2.5}}], "net_reaction": {"about": "That bond's reaction with the neutral reagent, between separate molecules in the continuum with no explicit water, each at 1 mol/L but for water, which is pure. Against eight measured equilibria, ωB97M-V's net reactions are 28 kJ/mol (109%) too favourable for the four in which HF replaces a borate's OH, and 6 (47%) off on average for the rest. Against the NBS tables (Wagman et al., J. Phys. Chem. Ref. Data 11, Suppl. 2, 1982), ωB97M-V in SMD hydrates a lone HF 14 kJ/mol (43%) too weakly, and a water 4 kJ/mol (16%) too strongly, which by itself makes the side with HF too high.", "smiles": "F + O[Si](F)(O[SiH3])O[SiH3] >> O[SiH3] + O[Si](F)(F)O[SiH3]", "free_energy_at_25_C_kJ_per_mol": {"ωB97M-V": -22.4, "PBE0-D3(BJ)": -20.1, "r²SCAN-D4": -25.7, "LC-ωPBE-D3(BJ)": -18.1, "CCSD(T)": -21.5, "ωB97M-V in C-PCM": -19.5}, "energy_without_thermal_terms_by_ωB97M-V_kJ_per_mol": -17.9}, "other_saddles_or_held_points": {"about": "These are the structures' own B3LYP-D4 energies, with no thermal terms, above the reactants' complex. None is on the paths above.", "list": [{"between": ["intermediate 1", "an adduct"], "is_a_saddle": true, "energy_kJ_per_mol": 34.0, "changing_bonds_ang": ["O–H 1.18", "O–H 1.24"]}]}, "starts_in_the_search": 10480, "series": ["Si(OSiH₃)–OSiH₃, with OH or F on the centre, in which what changes is the number of F groups on the centre", "Si(OSiH₃)(OH)F–OSiH₃ with each etchant"], "structures_ang": {"the separate cluster": ["O -0.036 1.935 1.683", "Si -0.696 0.693 0.876", "F -2.232 0.541 1.327", "O 0.033 -0.699 1.204", "Si 0.593 -2.206 0.819", "O -0.705 1.048 -0.687", "Si 0.006 1.162 -2.175", "H 0.151 1.854 2.631", "H -0.295 -3.216 1.436", "H 1.966 -2.336 1.355", "H 0.599 -2.362 -0.654", "H 0.377 2.574 -2.418", "H -0.974 0.709 -3.186", "H 1.213 0.304 -2.208"], "the reactants' complex": ["O 1.208 -0.762 0.935", "Si 0.634 -1.784 -0.198", "F 1.344 -3.198 0.071", "O -0.941 -2.015 0.010", "Si -2.485 -1.982 -0.582", "O 0.984 -1.307 -1.682", "Si 1.691 -0.575 -2.980", "F -2.217 1.015 1.051", "Cl 2.047 1.940 -0.094", "O 0.976 2.496 2.808", "O -0.965 1.794 -0.818", "O -0.370 0.367 2.712", "H 1.699 2.480 3.457", "H -3.411 -1.880 0.565", "H -2.736 -3.239 -1.324", "H -2.643 -0.825 -1.493", "H 1.582 -1.503 -4.129", "H 0.967 0.680 -3.279", "H 3.115 -0.299 -2.688", "H -1.054 1.189 -1.572", "H 1.588 0.109 0.615", "H 0.172 1.255 2.839", "H 1.415 2.446 1.923", "H -1.662 1.347 0.215", "H 0.007 1.840 -0.613", "H 0.217 -0.194 2.116", "H -1.162 0.605 2.138"], "saddle 1": ["O 1.578 -1.291 -0.327", "Si 2.010 0.185 -0.942", "F 3.587 -0.117 -1.239", "O 1.502 0.531 -2.438", "Si 0.109 0.901 -3.255", "O 2.143 1.397 0.119", "Si 1.208 2.399 1.047", "F -0.208 0.575 -0.530", "Cl -2.624 -2.858 -0.591", "O -1.330 -0.648 2.779", "O -0.251 -2.369 1.127", "O -2.317 0.008 0.356", "H 2.287 -1.956 -0.330", "H -0.452 2.198 -2.816", "H -0.894 -0.179 -3.141", "H 0.517 1.020 -4.676", "H 2.167 3.265 1.775", "H 0.333 3.254 0.214", "H 0.415 1.637 2.036", "H -2.134 -0.132 1.324", "H -0.597 -1.726 1.829", "H -1.842 -1.012 3.520", "H -0.744 0.027 3.161", "H -1.044 -2.601 0.527", "H 0.439 -1.882 0.554", "H -1.318 0.275 -0.081", "H -2.543 -0.903 -0.003"], "intermediate 1": ["O 1.051 1.236 1.107", "Si 0.959 -0.423 0.796", "F 2.650 -0.480 0.559", "O 0.693 -0.917 -0.798", "Si 1.743 -1.745 -1.804", "O 1.066 -1.570 1.983", "Si -0.014 -2.363 2.944", "F -0.744 -0.296 1.033", "Cl 0.200 2.905 -2.840", "O -2.565 1.250 -0.113", "O -1.170 0.372 -2.121", "O -0.550 2.918 0.059", "H 1.954 1.591 1.077", "H 2.317 -2.910 -1.096", "H 0.912 -2.204 -2.941", "H 2.817 -0.860 -2.309", "H -0.720 -1.424 3.850", "H -1.009 -3.107 2.134", "H 0.764 -3.327 3.759", "H -1.861 0.686 -1.447", "H -0.258 2.998 -0.911", "H -2.209 0.602 0.532", "H -3.521 1.330 0.031", "H -0.686 1.213 -2.443", "H -0.489 -0.171 -1.595", "H -1.437 2.439 0.038", "H 0.108 2.258 0.515"], "saddle 2": ["O -0.681 1.247 1.350", "Si -1.298 -0.229 0.854", "F -2.893 0.326 0.991", "O -1.482 -0.607 -0.756", "Si -2.810 -0.985 -1.687", "O 0.413 -0.814 0.749", "Si 0.963 -2.050 -0.252", "F -1.604 -1.389 1.960", "Cl 3.825 1.730 0.857", "O 0.329 1.204 -2.239", "O 1.108 2.410 -0.130", "O 2.007 -0.092 2.412", "H 1.015 0.707 -2.714", "H -3.667 -1.960 -0.975", "H -2.282 -1.587 -2.932", "H -3.582 0.236 -2.010", "H 1.185 -1.555 -1.626", "H 2.249 -2.480 0.341", "H -0.006 -3.166 -0.250", "H 0.462 1.987 0.530", "H -1.355 1.901 1.595", "H -0.258 0.522 -1.855", "H 1.572 0.433 3.106", "H 0.897 1.949 -1.031", "H 2.054 2.172 0.161", "H 1.186 -0.436 1.602", "H 2.654 0.527 1.948"], "intermediate 2": ["O -0.788 1.106 1.369", "Si -1.380 -0.414 1.020", "F -2.982 0.079 1.137", "O -1.530 -0.996 -0.508", "Si -2.620 -1.013 -1.751", "O 0.404 -0.953 0.895", "Si 1.066 -1.893 -0.355", "F -1.543 -1.441 2.268", "Cl 3.739 1.466 0.827", "O 0.440 1.657 -2.465", "O 1.037 2.266 -0.051", "O 2.027 -0.291 2.686", "H 0.554 0.710 -2.648", "H -3.827 -1.783 -1.371", "H -1.946 -1.664 -2.896", "H -3.000 0.374 -2.112", "H 0.321 -3.159 -0.480", "H 1.083 -1.139 -1.622", "H 2.449 -2.150 0.101", "H 0.362 1.799 0.547", "H -1.466 1.766 1.585", "H -0.503 1.831 -2.617", "H 1.609 0.252 3.374", "H 0.829 1.993 -1.021", "H 1.976 1.959 0.208", "H 1.048 -0.681 1.681", "H 2.642 0.320 2.200"], "saddle 3": ["O 1.672 0.701 1.106", "Si 1.615 -0.608 0.148", "F 2.065 -2.041 0.725", "O 0.575 -0.676 -1.108", "Si 0.778 -0.759 -2.766", "O -0.210 -1.147 1.319", "Si -0.912 -2.670 1.398", "F 2.999 -0.303 -0.677", "Cl -0.579 1.154 3.229", "O -2.104 0.270 -0.630", "O -1.465 2.389 0.614", "O 0.843 3.066 -0.238", "H 1.032 0.857 1.839", "H -0.576 -0.943 -3.330", "H 1.376 0.501 -3.261", "H 1.645 -1.910 -3.101", "H -0.226 -3.503 2.411", "H -0.765 -3.263 0.053", "H -2.337 -2.503 1.760", "H -0.563 2.704 0.214", "H -0.470 -0.473 2.006", "H -1.238 -0.170 -0.752", "H -2.454 0.419 -1.523", "H -1.765 1.556 0.073", "H 1.358 2.330 0.155", "H -1.246 2.048 1.535", "H 0.953 2.974 -1.199"], "the products' complex": ["O -1.166 0.609 -1.543", "Si -1.758 -0.865 -1.263", "F -0.646 -1.967 -1.579", "O -2.343 -1.098 0.193", "Si -3.023 -0.817 1.675", "O 0.927 -0.545 0.881", "Si 0.965 -1.929 1.807", "F -2.884 -1.153 -2.359", "Cl -0.684 2.060 1.063", "O 2.249 2.887 0.264", "O 2.576 0.573 -0.783", "O 1.252 0.764 -2.956", "H -0.988 1.190 -0.747", "H -3.891 -1.976 1.983", "H -1.948 -0.708 2.682", "H -3.824 0.424 1.622", "H -0.245 -2.751 1.581", "H 2.167 -2.666 1.359", "H 1.065 -1.584 3.245", "H 2.090 0.605 -1.694", "H 0.337 0.735 -2.597", "H 2.255 3.620 -0.372", "H 1.305 2.783 0.534", "H 1.983 0.036 -0.160", "H 2.530 1.531 -0.407", "H 1.322 -0.001 -3.550", "H 0.377 0.246 1.121"]}, "run_times": ["search by a learned potential (OrbMol-v2) plus a model of solvation (27 atoms): 756 s on 32 vCPUs (AMD EPYC).", "convergence of saddles, with the descents to their ends, by B3LYP-D4 in C-PCM water, in PySCF, 4 runs (27 atoms): 636 to 899 s each on 16 vCPUs (AMD EPYC, Intel Xeon).", "relaxation of the lowest candidates by B3LYP-D4 in C-PCM water, in PySCF, 5 runs (27 atoms): 413 to 634 s each on 16 vCPUs (AMD EPYC, Intel Xeon).", "vibrations by B3LYP-D4 in C-PCM water, in PySCF, 7 runs (27 atoms): 544 to 949 s each on 32 vCPUs (AMD EPYC, Intel Xeon).", "search by a learned potential (OrbMol-v2) plus a model of solvation, 2 runs (13 to 14 atoms): 109 to 255 s each on 16 vCPUs (AMD EPYC, Intel Xeon).", "relaxation of the lowest candidates by B3LYP-D4 in C-PCM water, in PySCF, 5 runs (2 to 14 atoms): 12 to 327 s each on 4 vCPUs (AMD EPYC).", "vibrations by B3LYP-D4 in C-PCM water, in PySCF (14 atoms): 130 s on 16 vCPUs (AMD EPYC).", "vibrations by B3LYP-D4 in C-PCM water, in PySCF, 4 runs (2 to 13 atoms): 7 to 166 s each on 4 vCPUs (AMD EPYC, Intel Xeon).", "search by a learned potential (OrbMol-v2) plus a model of solvation, 3 runs (2 to 10 atoms): 11 to 237 s each on 4 vCPUs (AMD EPYC, Intel Xeon).", "def2-TZVPD single points in PySCF, in four functionals in SMD water, and in ωB97M-V also in C-PCM and a vacuum, 7 runs (27 atoms): 559 to 632 s each on 8 vCPUs (AMD EPYC, Intel Xeon).", "def2-TZVPD single points in PySCF, in four functionals in SMD water, and in ωB97M-V also in C-PCM and a vacuum, 5 runs (2 to 14 atoms): 11 to 255 s each on 4 vCPUs (AMD EPYC, Intel Xeon)."]}